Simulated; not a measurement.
{"formula": "C14H12N2O3", "space_group": "Cc", "property": "spin–orbit splittings at the band edges", "method": {"name": "r²SCAN with spin–orbit coupling", "program": "dft", "known_error": "In our tests on 11 semiconductors with no atom heavier than tellurium, r²SCAN's split-off energies were typically 5% under the measured ones (in Carrier and Wei, arXiv:cond-mat/0403409), while its gaps are usually too narrow, and its spin splittings have had only one test against measurement (Sakano et al., arXiv:1205.3005)."}, "notes": ["The bands, and so the gap, were made self-consistent with spin–orbit coupling, with no atom moved.", "Coordinates of k are in the reciprocal axes of the conventional cell.", "The remaining notes are on the crystal's structure and ground state.", "In a crystal of molecules, the gap in r²SCAN+rVV10 was typically 35 to 45% narrower than by G₀W₀ in our tests."], "values": {"r²SCAN_gap_without_the_coupling_eV": 2.03, "r²SCAN_gap_with_the_coupling_eV": 2.03, "valence_top_at": "near k = (0.06, 0.44, −0.46)", "conduction_bottom_at": "near k = (0.54, 0, −0.48)", "valence_spin_splitting_meV": 0, "conduction_spin_splitting_meV": 0}, "structure": {"cell": {"a": 10.306, "b": 13.18, "c": 8.329, "beta": 91.43}, "sites": [["C", "4a", 0, 0.0055, 0], ["C", "4a", 0.0145, 0.1952, 0.3954], ["C", "4a", 0.018, 0.2983, 0.3492], ["C", "4a", 0.0628, 0.1649, 0.5434], ["C", "4a", 0.0679, 0.3704, 0.4544], ["C", "4a", 0.1174, 0.238, 0.6503], ["C", "4a", 0.1178, 0.3411, 0.6051], ["C", "4a", 0.1679, 0.4161, 0.7154], ["C", "4a", 0.2747, 0.133, 0.1617], ["C", "4a", 0.2951, 0.2355, 0.1925], ["C", "4a", 0.3085, 0.0609, 0.2785], ["C", "4a", 0.349, 0.2662, 0.3389], ["C", "4a", 0.3634, 0.091, 0.4241], ["C", "4a", 0.3839, 0.1943, 0.4555], ["H", "4a", 0.0036, 0.0761, 0.0674], ["H", "4a", 0.0517, 0.0151, 0.8879], ["H", "4a", 0.0693, 0.4496, 0.4201], ["H", "4a", 0.1636, 0.4956, 0.6736], ["H", "4a", 0.1955, 0.27, 0.8475], ["H", "4a", 0.2324, 0.1092, 0.0474], ["H", "4a", 0.268, 0.2922, 0.1036], ["H", "4a", 0.2911, 0.019, 0.7556], ["H", "4a", 0.3644, 0.3458, 0.3652], ["H", "4a", 0.3891, 0.0361, 0.516], ["H", "4a", 0.3991, 0.4839, 0.9736], ["H", "4a", 0.4722, 0.3589, 0.8121], ["O", "4a", 0.0619, 0.0692, 0.6002], ["O", "4a", 0.165, 0.2072, 0.7915], ["O", "4a", 0.2128, 0.3961, 0.8511], ["N", "4a", 0.4338, 0.2327, 0.6023], ["N", "4a", 0.474, 0.1657, 0.6997]], "relaxed_in": "r²SCAN+rVV10", "starting_structure": "a measured one from the Crystallography Open Database"}, "ground_state": {"method": "r²SCAN+rVV10", "program": "dft", "energy_above_hull_meV_per_atom": 283, "magnetic_order": "none"}, "notes_on_the_results": {"notes": ["Without the coupling, neither edge is a threefold level that lies clear of the other bands, so no split-off energy is given.", "Spins at the valence edge: the band's two branches lie within 1 meV of each other. The edge is a valley away from the k-points at which time reversal makes them meet, so it has no linear coefficient.", "Spins at the conduction edge: the band's two branches lie within 1 meV of each other. The edge is a valley away from the k-points at which time reversal makes them meet, so it has no linear coefficient.", "The remaining notes are on the crystal's structure and ground state.", "Its volume ends 8% smaller than in the measured structure from which it began. The calculation leaves out thermal and zero-point expansion."]}, "run_times": {"this_property": ["r²SCAN single point, 2 runs (62 atoms): 12 s (24 k-points) and 21 s (72 k-points) on 16 vCPUs.", "r²SCAN single point with band energies, 2 runs (62 atoms, 24 k-points): 21 s (bands at 26 k-points) and 28 s (bands at 50 k-points) on 16 vCPUs.", "r²SCAN+SOC single point with band energies (62 atoms, 24 k-points, with a search for the band edges over many further k-points): 69 s on 16 vCPUs (AMD EPYC).", "Together these used 40 vCPU-minutes."]}}